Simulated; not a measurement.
{"formula": "TiNb4Tc5", "space_group": "P4/mmm", "property": "electric field gradients and quadrupole couplings", "method": {"name": "r²SCAN", "program": "dft", "known_error": "In our tests on 74 crystals, 83 quadrupole couplings of various elements lay typically 10% from the measured ones, and within 25% four times in five, though small ones can be far off."}, "notes": ["The gradients are for atoms at rest. Vzz is the tensor's principal value of largest size. A coupling is the size of eQVzz/h, for the isotope's tabulated quadrupole moment Q (Stone, IAEA, INDC(NDS)-0833, 2021). A site's number counts its element's sites in the structure's order."], "caution": "Some of these results are doubtful; see the notes after them.", "values": {"sites": {"Ti": {"Vzz_1e21_V_per_m2": -0.31, "asymmetry": 0.0, "isotope": "49Ti", "quadrupole_coupling_size_MHz": 1.86, "highest_NQR_line_MHz": 0.399}, "Nb1": {"Vzz_1e21_V_per_m2": 0.31, "asymmetry": 0.0, "Vzz_axis": "along c", "isotope": "93Nb", "quadrupole_coupling_size_MHz": 2.39, "highest_NQR_line_MHz": 0.398}, "Nb2": {"Vzz_1e21_V_per_m2": 0.33, "asymmetry": 0.0, "Vzz_axis": "along c", "isotope": "93Nb", "quadrupole_coupling_size_MHz": 2.55, "highest_NQR_line_MHz": 0.425}, "Tc1": {"Vzz_1e21_V_per_m2": null}, "Tc2": {"Vzz_1e21_V_per_m2": null}, "Tc3": {"Vzz_1e21_V_per_m2": null}}}, "structure": {"cell": {"a": 3.161, "c": 15.785}, "sites": [["Ti", "1a", 0, 0, 0], ["Nb", "2g", 0, 0, 0.196], ["Nb", "2g", 0, 0, 0.3987], ["Tc", "1d", 0.5, 0.5, 0.5], ["Tc", "2h", 0.5, 0.5, 0.0987], ["Tc", "2h", 0.5, 0.5, 0.2991]], "relaxed_in": "r²SCAN", "starting_structure": "a calculated one from the Open Quantum Materials Database"}, "ground_state": {"method": "r²SCAN", "program": "dft", "energy_above_hull_meV_per_atom": 8, "magnetic_order": "none"}, "notes_on_the_results": {"notes": ["In 10²¹ V/m², Vzz comes out as +0.75 (asymmetry 0.00) at Tc1, −0.77 (asymmetry 0.00) at Tc2 and −0.07 (asymmetry 0.00) at Tc3. That isn't given as a value, since it changes much with the k-points.", "At Nb1, a coarser mesh of k-points changes the gradient by 10%.", "By Löwdin's projections, Nb1's d orbitals hold 4.24 electrons, and dxy + dx²−y² − (dxz + dyz)/2 − dz² is +0.01, with z along the axis of Vzz; Nb2's d orbitals hold 4.22 electrons, and dxy + dx²−y² − (dxz + dyz)/2 − dz² is +0.01, with z along the axis of Vzz. These counts move charge from anions to cations, so they compare only between sites with like neighbours, and to about 0.03 electron. A positive imbalance makes Vzz more positive, but uneven p orbitals, which aren't counted, often outweigh it.", "At Ti, a coarser mesh of k-points may change the gradient by up to a quarter, or by 0.04 × 10²¹ V/m² where it is small."]}, "run_times": {"this_property": ["r²SCAN single point with electric field gradients (10 atoms, 2,592 k-points): 33 s on 16 vCPUs (Intel Xeon).", "r²SCAN single point with electric field gradients (10 atoms, 1,176 k-points): 32 s on 4 vCPUs (Intel Xeon).", "r²SCAN single point (10 atoms, 576 k-points): 31 s on 4 vCPUs (Intel Xeon).", "Together these used 13 vCPU-minutes."]}}